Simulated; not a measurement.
{"formula": "Li2AgTiF8", "space_group": "Cmmm", "property": "refractive index and optical absorption", "method": {"name": "r²SCAN by independent particles, moved to HSE06's gap, without excitons, local fields, phonons or spin–orbit coupling", "program": "dft", "known_error": "We have no test on magnets, and in our tests on 54 other crystals with direct gaps over 1.2 eV, it missed the refractive index measured below the gap by 3% on average."}, "notes": ["The onsets share the error of HSE06's gap. We have no test on such magnets, and in our tests on 44 magnetic insulators of 3d metals HSE06 missed the measured gap by 0.7 eV on average.", "The remaining notes are on the crystal's structure and ground state.", "r²SCAN can choose the wrong magnetic order, or give one to a crystal that really has none."], "caution": "Some of these results are doubtful; see the notes after them.", "structure": {"cell": {"a": 6.509, "b": 6.526, "c": 6.633}, "sites": [["Li", "4k", 0, 0, 0.2401], ["Ag", "2b", 0.5, 0, 0], ["Ti", "2c", 0.5, 0, 0.5], ["F", "4g", 0.1898, 0, 0], ["F", "4h", 0.2156, 0, 0.5], ["F", "8n", 0, 0.3001, 0.2945]], "relaxed_in": "r²SCAN", "starting_structure": "a calculated one from the Alexandria database"}, "values": {"refractive_index_at_long_wavelengths": 1.67, "electronic_permittivity": 2.79, "refractive_index_at_589_nm": 1.75, "refractive_index_at_589_nm_by_polarisation": {"along a": 2.01, "along b": 1.55, "along c": 1.67}, "birefringence_at_long_wavelengths": 0.312, "birefringence_at_589_nm": 0.463, "abbe_number": 6.1, "onset_of_direct_absorption_at_1_per_μm_eV": 3.04, "onset_above_band_gap_eV": 0.03, "onset_of_direct_absorption_at_10_per_μm_eV": 3.04, "direct_absorption_at_589_nm_per_μm": 0, "efficiency_of_an_ideal_solar_cell_0.5_μm_thick_by_direct_absorption_percent": 2.2}, "ground_state": {"method": "r²SCAN", "program": "dft", "energy_above_hull_meV_per_atom": 47, "magnetic_order": "antiferromagnetic"}, "notes_on_the_results": {"notes": ["Every transition is moved up by 1.73 eV, which makes the least direct gap 3.04 eV, as in HSE06. The band gap in HSE06 is 3.01 eV, and without phonons nothing is absorbed between the two.", "The transition across r²SCAN's least direct gap is weak: its Kane energy 2|p|²/m is 0.31 eV, as a mean over polarisations (0.75 along a, 0.00 along b and 0.18 along c). No transition at that point up to 3.0 eV higher has a mean Kane energy of 1 eV. But absorption is strong just above that gap, so the transition across the least direct gap doesn't describe the edge.", "Some polarisation reaches 1 per μm at 3.04 eV, and each has done so by 3.83 eV. But they don't all reach it at once until 4.98 eV. By axis, it is first reached at 3.04 eV along a, 3.75 eV along b and 3.04 eV along c.", "Up to 10 eV, the mean ε₂, smoothed by 0.1 eV, has peaks of 2.4 at 5.1 eV, 0.83 at 6.3 eV and 2.8 at 7.8 eV.", "Sunlight (AM1.5G) offers 1.8 mA/cm² above the band gap of 3.01 eV, of which a film 500 nm thick on a mirror, with no reflection at its front, absorbs 0.9. With only the radiative loss of a perfect absorber with that gap, a film's efficiency would be 2.2%. That is as uncertain as the absorption near the edge.", "The shift exceeds the gap that it corrects, so the strength of the absorption near the edge is uncertain. Where that absorption is strong, the index is uncertain too, even at long wavelengths. In a magnet one shift for all transitions is crude, and those within an ion's own shell, which colour many such crystals, are missing.", "The order of its spins splits polarisations that the given structure makes alike, so the spread of the onsets is unsure, and the birefringence may owe something to that order.", "The remaining notes are on the crystal's structure and ground state.", "Without a U, the gap in r²SCAN of a compound with moments on an open d shell can be several times too narrow."]}, "run_times": {"this_property": ["HSE06 single point with band energies (24 atoms, 30 k-points, bands at 7 k-points, spin-polarised): 84 s on 16 vCPUs (Intel Xeon).", "r²SCAN single point with independent-particle optics (24 atoms, 128 k-points, 168 bands, k·p interpolation between the k-points, spin-polarised): 34 s on 16 vCPUs (AMD EPYC).", "r²SCAN single point with independent-particle optics (24 atoms, 128 k-points, 1 k-point for the optics, 40 empty bands, spin-polarised): 27 s on 16 vCPUs (Intel Xeon).", "Together these used 39 vCPU-minutes."]}}